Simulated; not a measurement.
{"formula": "KNiF3", "space_group": "Pm-3m", "property": "Bader charges", "method": {"name": "r²SCAN+U (U = 2.4 eV on Ni), with Bader's analysis of the density", "program": "our DFT code", "known_error": "In our tests on over 100 crystals, our DFT code's and VASP's mean charges of an element differed by 0.01 e in the median, and by about 0.3 e at most, in perchlorates, where our DFT code's match a calculation with all the electrons."}, "notes": ["A Bader charge is not an oxidation state: in a salt it's usually smaller, and in an alloy it also counts how the atoms share the space.", "Our own script averages the atoms' charges, and gives any maximum of the density on a bond between two like atoms of a non-metal or metalloid to those atoms.", "The remaining notes are on the crystal's structure and ground state.", "In our tests on five chlorides and bromides, the gap in r²SCAN with a U was up to 1.5 eV too narrow. We have tested no fluoride, whose gap may be several eV too narrow.", "r²SCAN+U can choose the wrong magnetic order, or give one to a crystal that really has none."], "caution": "The crystal's structure or ground state is in some doubt; see the notes after the results.", "structure": {"cell": {"a": 4.016}, "sites": [["K", "1a", 0, 0, 0], ["Ni", "1b", 0.5, 0.5, 0.5], ["F", "3c", 0, 0.5, 0.5]], "relaxed_in": "r²SCAN+U (U = 2.4 eV on Ni)", "starting_structure": "a measured one from the Crystallography Open Database"}, "values": {"mean_charges_e": {"K": 0.9, "Ni": 1.49, "F": -0.8}, "mean_basin_volumes_Å3": {"K": 17.2, "Ni": 8.5, "F": 13.0}}, "ground_state": {"method": "r²SCAN+U", "program": "our DFT code", "energy_above_hull_meV_per_atom": 0, "magnetic_order": "antiferromagnetic"}, "notes_on_the_results": {"notes": ["The remaining notes are on the crystal's structure and ground state.", "Learned potentials relaxed some other structures of this formula and put them higher, and DFT didn't calculate them, so one may still be lower."]}, "run_times": {"this_property": ["Our DFT code, r²SCAN+U single point with Bader charges (10 atoms, 7×7×7 k-mesh, spin-polarised): 12 s on 4 vCPUs (AMD EPYC)."]}}